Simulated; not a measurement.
{"formula": "Sr3AlHO4", "space_group": "I4/mcm", "property": "large polarons", "method": {"name": "r²SCAN, by Fröhlich's model and Feynman's solution of it, from the band masses, the Born charges and the vibrations at Γ", "program": "dft", "known_error": "In our tests on six simple semiconductors and halides, the electrons' coupling lay within 20% of the value that follows from measurements in five (listed by Devreese, arXiv:cond-mat/0004497) and was half of it in CuCl (whose measured phonon we took from memory), and holes, edges of d or f bands and compounds of Pb, Bi or Po weren't tested."}, "notes": ["Masses are in electron masses, at the polar phonons' energy from each band edge, and α is the Fröhlich coupling. The model leaves out short-range forces, which can trap a carrier whatever its α.", "Here k is in the reciprocal vectors of the cell that is given.", "The remaining notes are on the crystal's structure and ground state.", "The gap in r²SCAN is typically 20 to 30% too narrow, by our tests."], "caution": "Some of these results are doubtful; see the notes after them.", "values": {"electron_frohlich_coupling": null, "electron_polaron_binding_meV": null, "electron_polaron_mass_m_e": null, "hole_frohlich_coupling": 6.07, "hole_polaron_binding_meV": null, "hole_polaron_mass_m_e": null, "mean_longitudinal_polar_phonon_meV": 55}, "structure": {"cell": {"a": 6.735, "c": 11.178}, "sites": [["Sr", "4a", 0, 0, 0.25], ["Sr", "8h", 0.1681, 0.6681, 0], ["Al", "4b", 0, 0.5, 0.25], ["O", "16l", 0.1428, 0.6428, 0.3518], ["H", "4c", 0, 0, 0]], "relaxed_in": "r²SCAN", "starting_structure": "a calculated one from the Open Quantum Materials Database"}, "ground_state": {"method": "r²SCAN", "program": "dft", "energy_above_hull_meV_per_atom": 0, "magnetic_order": "none"}, "notes_on_the_results": {"notes": ["ε∞ is 3.46 and ε₀ is 16.3, and 1/ε∞ − 1/ε₀, as a mean over directions, is 0.228. The longitudinal polar modes that screen most lie between 37 and 125 meV. One mean stands for them only roughly.", "Electrons, at the zone-boundary point k = (0.5, 0.5, 0): the conductivity mass is 0.75, and α uses ⟨√m⟩² = 0.76. Summed over the polar modes, α is 3.27, and with a mean phonon of 55 meV the length √(ħ/2mω) is 9.6 Å. The polaron is bound by 187 meV, and its mass is 1.5. None of these numbers for the electrons counts as a value, since in r²SCAN another valley at Γ, or a flat stretch of the band, lies within 0.05 eV of their edge, and the model leaves that out.", "Holes, at the zone-boundary point k = (0.5, 0.5, 0): the conductivity mass is 2.2, and α uses ⟨√m⟩² = 2.6. Summed over the polar modes, α is 6.07, and with a mean phonon of 55 meV the length √(ħ/2mω) is 5.2 Å. The polaron is bound by 371 meV, and its mass is 37. With the band's anisotropy, the coupling is taken to add to the polaron's mass as α = 7.16 would in a round band. By direction and band, the masses run from about 1.4 to 9.0 or more, so one mass stands for them only roughly. The polaron's binding and mass count as no value, since so strongly coupled a carrier may well trap itself and hop, which a large polaron's model doesn't describe. Another valley at Γ, 0.06 eV further from the gap, is left out."]}, "run_times": {"this_property": ["r²SCAN DFPT Γ-point phonons, permittivity and Born charges with their ground state (18 atoms, 32 k-points, further k-points of its own for the field's response): 15 s on 16 vCPUs (AMD EPYC).", "r²SCAN single point with band energies, 4 runs (18 atoms, 32 k-points): from 8 s (bands at 3 k-points) to 17 s (bands at 42 k-points) on 4 vCPUs (Intel Xeon), summing to 45 s.", "Together these used 7.0 vCPU-minutes."]}}